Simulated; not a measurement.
{"material": "amorphous SiO₂/largely crystalline HfO₂ with an oxide layer of 75% Sn and 25% Ge", "family": "dipole layers between amorphous silica and largely crystalline hafnia", "design": {"dopant": "Sn", "codopant": "Ge", "share": 25}, "added_cations_1e14_per_cm2": {"Ge": 1.81, "Sn": 5.44}, "method": "Learned potentials made this structure. NEP89 quenched the two films, and PET-MAD relaxed them, and then, with every mass set to 25 u, melted the middle of the stack at 5000 K, held it at 3200 K for 4.5 ps, cooled it to 1400 K in 9 ps and then to 100 K, and relaxed it. r²SCAN at 500 eV (PAW, Γ point, dipole correction) then relaxed it for up to 12 steps, towards 0.12 eV/Å. Atoms tagged 0 stayed where the potentials put them, and those tagged 2 moved as one body. The undoped stacks' and crystalline oxides' values were calculated beforehand in the DFT code, with the same PAW files. A threshold shift is the vacuum step of a blank, which is the same stack with a layer of HfO₂, less this stack's.", "check_against_measurements": "This method missed its check: for six elements, differences between mean shifts were 0.32 V off, where 0.25 was allowed and predicting no change gives 0.44. That supports a large change's direction, and not its size. The other quantities are unchecked. No measured shift was compared for Ge. No measured shift was compared for Sn.", "limits": "There is no silicon channel, gate metal or fixed charge, and the layer was put at the interface by hand. The potentials have no explicit long-range electrostatics. PET-MAD's energies favour large dipoles more than r²SCAN's do, so it probably exaggerates differences between layers. The slab's free faces can set its gap. The melt's height is fixed by an assumed volume for each oxide, which the added thickness mostly repeats.", "note": "This is one small glass. Its step scatters from glass to glass by 0.6 to 1.2 V, depending on the layer, so only the mean of many is a prediction. A state's shares are as the DFT code divides it among the atoms, and another division would give other shares.", "zero_of_the_shifts": "The blank only adds HfO₂ to HfO₂, which should shift nothing, yet its vacuum step lies 0.26 ± 0.05 V from that of the stack with no layer, for an unknown cause. So the zero of these shifts is unsure by about that much, and those from the blank were mostly more negative than the measured ones.", "threshold_shift_of_all_cells_V": {"mean": 0.03, "standard_error": 0.074, "cells": 123, "mean_from_the_stack_with_no_layer": 0.295}, "r2SCAN": {"vacuum_step_hafnia_less_silica_eV": -1.119, "slab_gap_eV": 2.714, "highest_filled_state_shares": {"O": 0.96, "Si": 0.0, "Hf": 0.04, "Ge": 0.0, "Sn": 0.0}, "lowest_empty_state_shares": {"O": 0.56, "Si": 0.02, "Hf": 0.05, "Ge": 0.0, "Sn": 0.37}, "threshold_shift_V": -0.742, "largest_force_left_eV_per_angstrom": 0.49, "dopants": {"Ge": {"effective_coordination_number": 3.98, "oxygen_bond_angstrom": 1.759, "share_of_its_oxygens_on_Si": 0.62, "share_of_its_oxygens_on_Hf": 0.25}, "Sn": {"effective_coordination_number": 4.89, "oxygen_bond_angstrom": 2.038, "share_of_its_oxygens_on_Si": 0.3, "share_of_its_oxygens_on_Hf": 0.48}}, "Si_O_Si_bridges": 42, "oxygens_on_one_Si": 12, "O_O_bonds": 0}, "structure_from_the_learned_potentials": {"cell_angstrom": [10.5, 10.5, 29.0], "elements": "O O O O Si O Si O O O O O Si O O Si Si Si O Si Si O O O Si O Si O O Si O O O Si O O O O O Si Si O O Si O O O O O Si Si O O O O O O Si Si O Si O O O Si Si O O Si O O Si O Hf Hf O O O O O O O O O O O O Hf O O Hf Hf O O O Hf Hf O O Hf O Hf Hf O Hf Hf Hf Hf O O Hf O Hf O O O O O O O O O O Hf O O O O Hf Hf Hf Hf O O O O Hf O Hf O O Hf O O Ge O Sn O O O Sn Sn O O O O O O Sn O O O O O Sn Sn O Ge", "tags": "010011110010000101000110111100010010000011101100100010111111000110101101212112222211122112221222111211121121112222121111211121222112122222212111111111111111111111111111", "positions_angstrom": [[7.958, 3.794, 7.501], [6.271, 8.716, 9.902], [5.118, 6.359, 5.201], [9.864, 5.05, 5.95], [2.912, 9.606, 9.486], [0.4, 3.086, 9.237], [2.731, 7.816, 12.198], [5.874, 0.041, 11.76], [9.252, 0.925, 7.652], [0.346, 1.408, 5.519], [6.535, 3.608, 9.576], [6.62, 9.999, 7.515], [1.799, 3.466, 8.463], [5.679, 4.941, 7.29], [5.818, 0.955, 5.342], [9.889, 9.517, 11.29], [1.825, 1.175, 6.197], [6.982, 9.889, 10.78], [1.164, 7.209, 6.408], [4.845, 2.131, 5.892], [5.746, 4.946, 5.657], [7.545, 0.5, 9.722], [5.693, 1.472, 13.948], [1.703, 10.051, 6.202], [10.482, 3.332, 10.752], [2.854, 8.628, 10.775], [7.964, 6.469, 11.758], [7.428, 4.945, 11.717], [5.318, 7.782, 7.53], [0.31, 5.913, 6.982], [3.46, 8.271, 5.856], [1.496, 6.77, 12.321], [8.858, 8.914, 8.681], [5.643, 9.071, 8.464], [10.049, 0.174, 10.136], [2.117, 8.838, 8.281], [7.311, 4.863, 5.192], [4.976, 3.59, 5.14], [1.847, 2.175, 7.485], [2.095, 8.552, 6.682], [9.391, 7.525, 9.312], [9.353, 6.604, 12.58], [7.15, 2.106, 18.95], [9.296, 1.217, 6.023], [0.303, 4.678, 13.613], [2.973, 3.339, 9.586], [4.357, 10.012, 8.782], [9.771, 6.56, 8.007], [8.237, 6.772, 10.17], [6.4, 3.652, 7.974], [5.002, 7.804, 5.93], [8.697, 2.614, 5.447], [10.403, 8.138, 10.496], [8.28, 0.032, 5.473], [8.274, 9.316, 11.556], [6.522, 2.614, 11.936], [10.485, 9.983, 12.705], [8.929, 0.04, 8.949], [5.439, 1.494, 12.329], [2.326, 0.541, 9.945], [6.719, 10.214, 5.878], [3.318, 1.574, 5.619], [5.481, 2.404, 7.403], [9.996, 9.005, 15.104], [0.242, 5.786, 12.424], [8.514, 4.124, 6.004], [1.115, 2.491, 11.626], [6.064, 8.851, 5.253], [7.396, 3.54, 10.95], [6.91, 7.329, 12.641], [1.253, 4.799, 7.714], [9.975, 10.374, 14.254], [6.294, 2.408, 22.036], [9.075, 9.313, 19.714], [7.759, 2.406, 23.428], [3.203, 0.462, 15.773], [10.215, 4.204, 20.204], [1.041, 5.908, 22.039], [1.041, 9.413, 22.036], [1.044, 2.411, 22.045], [9.017, 9.421, 21.838], [3.805, 7.662, 23.795], [9.768, 0.66, 20.142], [5.75, 4.103, 16.593], [2.137, 8.294, 16.66], [6.611, 4.154, 23.858], [3.768, 9.422, 21.839], [6.473, 3.279, 14.909], [2.577, 5.578, 17.734], [3.803, 4.16, 23.805], [5.181, 7.656, 22.329], [7.764, 5.905, 23.427], [4.987, 7.648, 20.196], [1.366, 7.661, 23.848], [9.019, 2.409, 21.846], [5.175, 0.658, 22.328], [6.087, 3.914, 18.608], [4.917, 0.592, 20.166], [2.557, 8.861, 13.422], [10.425, 0.661, 22.33], [4.858, 9.336, 18.113], [6.357, 7.823, 18.582], [3.637, 9.416, 19.773], [6.616, 7.656, 23.854], [3.659, 5.826, 19.676], [3.261, 2.181, 19.651], [7.764, 9.41, 23.424], [8.942, 2.545, 19.726], [2.407, 4.087, 19.818], [0.673, 3.798, 16.132], [2.513, 5.908, 23.424], [6.291, 9.408, 22.039], [2.512, 2.41, 23.433], [9.051, 4.16, 23.802], [2.516, 7.642, 19.566], [1.359, 0.658, 23.857], [9.92, 2.724, 18.118], [5.711, 4.88, 14.111], [2.366, 0.393, 19.658], [7.931, 6.736, 17.801], [9.05, 0.658, 23.803], [7.135, 8.693, 16.182], [4.943, 4.213, 20.212], [8.977, 6.057, 19.643], [6.608, 0.658, 23.854], [3.328, 3.408, 15.322], [3.801, 0.661, 23.801], [1.363, 4.162, 23.86], [10.428, 7.661, 22.326], [5.936, 0.662, 18.212], [1.158, 7.511, 18.122], [10.427, 4.158, 22.334], [10.329, 7.681, 20.187], [9.018, 5.911, 21.842], [9.055, 7.662, 23.795], [3.771, 5.906, 21.842], [2.512, 9.413, 23.423], [3.768, 2.413, 21.847], [5.176, 4.155, 22.333], [8.376, 3.71, 15.013], [6.292, 5.904, 22.043], [0.901, 4.019, 18.326], [8.389, 0.359, 14.172], [4.71, 2.356, 18.296], [9.932, 4.567, 15.133], [4.123, 6.822, 15.339], [3.241, 9.07, 15.236], [0.447, 1.047, 14.858], [6.456, 1.187, 16.338], [0.158, 4.917, 11.053], [3.897, 5.061, 16.244], [8.928, 7.858, 16.317], [2.123, 2.433, 17.846], [5.181, 5.94, 18.277], [5.157, 9.004, 14.404], [4.066, 6.923, 12.288], [3.931, 1.882, 11.903], [7.755, 4.458, 19.541], [1.931, 2.018, 15.849], [7.714, 7.651, 20.09], [7.359, 9.764, 18.754], [9.982, 8.698, 17.898], [9.726, 6.234, 15.576], [8.908, 2.943, 10.898], [5.357, 6.841, 13.72], [6.662, 10.268, 14.941], [10.487, 5.88, 18.219], [2.595, 2.036, 10.787]]}, "structure_after_r2SCAN": {"cell_angstrom": [10.5, 10.5, 29.0], "elements": "O O O O Si O Si O O O O O Si O O Si Si Si O Si Si O O O Si O Si O O Si O O O Si O O O O O Si Si O O Si O O O O O Si Si O O O O O O Si Si O Si O O O Si Si O O Si O O Si O Hf Hf O O O O O O O O O O O O Hf O O Hf Hf O O O Hf Hf O O Hf O Hf Hf O Hf Hf Hf Hf O O Hf O Hf O O O O O O O O O O Hf O O O O Hf Hf Hf Hf O O O O Hf O Hf O O Hf O O Ge O Sn O O O Sn Sn O O O O O O Sn O O O O O Sn Sn O Ge", "tags": "010011110010000101000110111100010010000011101100100010111111000110101101212112222211122112221222111211121121112222121111211121222112122222212111111111111111111111111111", "positions_angstrom": [[7.958, 3.794, 7.501], [6.285, 8.72, 9.893], [5.118, 6.359, 5.201], [9.864, 5.05, 5.95], [2.936, 9.571, 9.5], [0.394, 3.029, 9.204], [2.833, 7.691, 12.164], [5.99, 0.053, 11.788], [9.252, 0.925, 7.652], [0.346, 1.408, 5.519], [6.536, 3.585, 9.586], [6.62, 9.999, 7.515], [1.799, 3.466, 8.463], [5.679, 4.941, 7.29], [5.818, 0.955, 5.342], [9.951, 9.469, 11.21], [1.825, 1.175, 6.197], [7.035, 9.871, 10.752], [1.164, 7.209, 6.408], [4.845, 2.131, 5.892], [5.746, 4.946, 5.657], [7.571, 0.505, 9.711], [5.763, 1.446, 13.948], [1.703, 10.051, 6.202], [10.452, 3.239, 10.716], [3.004, 8.61, 10.794], [8.052, 6.428, 11.714], [7.549, 4.881, 11.754], [5.318, 7.782, 7.53], [0.31, 5.913, 6.982], [3.46, 8.271, 5.856], [1.624, 6.63, 11.926], [8.858, 8.914, 8.681], [5.643, 9.071, 8.464], [10.092, 0.161, 10.094], [2.117, 8.838, 8.281], [7.311, 4.863, 5.192], [4.976, 3.59, 5.14], [1.847, 2.175, 7.485], [2.095, 8.552, 6.682], [9.406, 7.518, 9.281], [9.45, 6.551, 12.562], [6.975, 1.351, 18.762], [9.296, 1.217, 6.023], [0.62, 4.714, 13.491], [2.963, 3.32, 9.595], [4.357, 10.012, 8.782], [9.771, 6.56, 8.007], [8.29, 6.717, 10.131], [6.4, 3.652, 7.974], [5.002, 7.804, 5.93], [8.697, 2.614, 5.447], [10.456, 8.104, 10.418], [8.28, 0.032, 5.473], [8.337, 9.285, 11.491], [6.497, 2.699, 12.031], [10.584, 9.845, 12.613], [8.947, 0.036, 8.937], [5.45, 1.476, 12.352], [2.32, 0.498, 9.958], [6.719, 10.214, 5.878], [3.318, 1.574, 5.619], [5.481, 2.404, 7.403], [9.836, 8.912, 15.0], [0.349, 5.75, 12.27], [8.514, 4.124, 6.004], [1.108, 2.449, 11.603], [6.064, 8.851, 5.253], [7.418, 3.507, 10.94], [6.938, 7.305, 12.436], [1.253, 4.799, 7.714], [9.986, 10.243, 14.113], [6.089, 1.683, 21.712], [8.892, 8.59, 19.4], [7.553, 1.68, 23.104], [3.266, 0.177, 15.624], [10.021, 3.472, 19.913], [0.836, 5.183, 21.715], [0.836, 8.687, 21.712], [0.838, 1.686, 21.721], [8.811, 8.696, 21.514], [3.6, 6.937, 23.471], [9.591, -0.07, 19.824], [5.996, 3.384, 16.254], [2.082, 8.097, 16.727], [6.406, 3.428, 23.534], [3.563, 8.697, 21.515], [6.703, 3.366, 14.451], [2.405, 5.138, 17.41], [3.598, 3.435, 23.481], [4.976, 6.931, 22.005], [7.558, 5.18, 23.103], [4.764, 6.876, 19.859], [1.161, 6.936, 23.524], [8.814, 1.684, 21.522], [4.97, -0.067, 22.004], [5.952, 3.113, 18.246], [4.719, -0.146, 19.873], [2.401, 8.553, 13.469], [10.22, -0.064, 22.006], [4.676, 8.612, 17.809], [6.162, 7.111, 18.315], [3.358, 8.718, 19.426], [6.411, 6.931, 23.53], [3.44, 5.153, 19.347], [3.138, 1.54, 19.342], [7.558, 8.684, 23.1], [8.806, 1.805, 19.386], [2.227, 3.471, 19.54], [0.664, 3.42, 15.927], [2.308, 5.183, 23.1], [6.085, 8.682, 21.715], [2.307, 1.684, 23.109], [8.846, 3.435, 23.478], [2.254, 6.952, 19.312], [1.154, -0.067, 23.533], [9.818, 2.009, 17.794], [5.614, 4.998, 14.252], [2.2, -0.222, 19.349], [7.722, 6.293, 17.289], [8.845, -0.068, 23.479], [7.098, 7.965, 15.064], [4.774, 3.53, 19.841], [8.796, 5.332, 19.37], [6.403, -0.067, 23.53], [3.34, 3.23, 15.107], [3.596, -0.064, 23.477], [1.157, 3.437, 23.536], [10.223, 6.936, 22.002], [5.772, -0.089, 17.965], [1.0, 6.805, 17.73], [10.222, 3.432, 22.01], [10.108, 6.977, 19.882], [8.813, 5.186, 21.518], [8.85, 6.937, 23.471], [3.565, 5.181, 21.518], [2.307, 8.688, 23.099], [3.563, 1.688, 21.523], [4.97, 3.429, 22.009], [8.561, 3.945, 14.638], [6.087, 5.179, 21.719], [0.715, 3.384, 18.074], [8.438, 0.344, 13.91], [4.571, 1.616, 17.946], [10.208, 4.51, 14.96], [4.174, 6.81, 15.386], [3.203, 8.758, 15.242], [0.505, 0.859, 14.691], [6.582, 0.244, 16.266], [0.041, 4.832, 10.97], [4.037, 4.847, 15.975], [8.826, 7.497, 15.969], [2.035, 1.892, 17.583], [4.984, 5.203, 17.816], [5.018, 9.03, 14.126], [4.177, 6.85, 12.402], [3.956, 1.829, 11.868], [7.616, 3.763, 19.082], [2.043, 1.736, 15.598], [7.499, 6.872, 19.787], [7.187, 8.952, 18.391], [9.834, 8.092, 17.63], [10.285, 6.149, 15.638], [8.884, 2.812, 10.876], [5.547, 7.024, 13.815], [6.745, 10.002, 14.512], [10.253, 5.174, 17.988], [2.594, 1.999, 10.774]]}, "run_times": ["melt and quench of 2 cells with the learned potential PET-MAD, 64 runs (168 atoms): 3,478 to 8,667 s each on 4 vCPUs (AMD EPYC).", "r²SCAN relaxation, 128 runs (168 atoms): 98 to 833 s each on 16 vCPUs (AMD EPYC, Intel Xeon).", "HSE06 single point, 4 runs (168 atoms): 520 to 907 s each on 16 vCPUs (AMD EPYC, Intel Xeon)."]}